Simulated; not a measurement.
{"formula": "Mg2ZrIn4", "space_group": "I4/mmm", "property": "electric field gradients and quadrupole couplings", "method": {"name": "r²SCAN", "program": "dft", "known_error": "In our tests on 74 crystals, 83 quadrupole couplings of various elements lay typically 10% from the measured ones, and within 25% four times in five, though small ones can be far off."}, "notes": ["The gradients are for atoms at rest. Vzz is the tensor's principal value of largest size. A coupling is the size of eQVzz/h, for the isotope's tabulated quadrupole moment Q (Stone, IAEA, INDC(NDS)-0833, 2021).", "Spin–orbit coupling is left out, which can move the gradients at and beside In. In our tests it moved some heavy elements' by next to nothing, and Bi's in Bi₂Se₃ by over half."], "caution": "Some of these results are doubtful; see the notes after them.", "values": {"sites": {"Mg": {"Vzz_1e21_V_per_m2": -1.66, "asymmetry": 0.36, "isotope": "25Mg", "quadrupole_coupling_size_MHz": 8.0, "highest_NQR_line_MHz": 2.34}, "Zr": {"Vzz_1e21_V_per_m2": null}, "In": {"Vzz_1e21_V_per_m2": -16.9, "asymmetry": 0.54, "Vzz_axis": "towards a neighbouring Zr", "isotope": "115In", "quadrupole_coupling_size_MHz": 315, "highest_NQR_line_MHz": 51.2}}}, "structure": {"cell": {"a": 6.344, "c": 8.372}, "sites": [["Mg", "4c", 0, 0.5, 0], ["Zr", "2a", 0, 0, 0], ["In", "8f", 0.25, 0.25, 0.25]], "relaxed_in": "r²SCAN", "starting_structure": "a calculated one from the Alexandria database"}, "ground_state": {"method": "r²SCAN", "program": "dft", "energy_above_hull_meV_per_atom": 0, "magnetic_order": "none"}, "notes_on_the_results": {"notes": ["In 10²¹ V/m², Vzz comes out as +0.07 (asymmetry 0.00) at Zr. That isn't given as a value, since it changes much with the k-points.", "By Löwdin's projections, In's p orbital along the axis of Vzz holds 0.95 electrons, and the two across it 0.74 each on average. These counts move charge from anions to cations, so they compare only between sites with like neighbours, and to about 0.03 electron. In our tests such counts followed large changes of a gradient, but not always those of about 10%.", "At Mg, a coarser mesh of k-points may change the gradient by up to a quarter, or by 0.04 × 10²¹ V/m² where it is small."]}, "run_times": {"this_property": ["r²SCAN single point with electric field gradients (7 atoms, 2,400 k-points): 10 s on 16 vCPUs (AMD EPYC).", "r²SCAN single point with electric field gradients (7 atoms, 1,152 k-points): 20 s on 4 vCPUs (AMD EPYC).", "r²SCAN single point (7 atoms, 8×8×8 k-mesh): 18 s on 4 vCPUs (AMD EPYC).", "Together these used 5.2 vCPU-minutes."]}}